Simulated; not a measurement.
{"material": "amorphous SiO₂/largely crystalline HfO₂ with an oxide layer of 50% Lu and 50% Pm", "family": "dipole layers between amorphous silica and largely crystalline hafnia", "design": {"dopant": "Lu", "codopant": "Pm", "share": 50}, "added_cations_1e14_per_cm2": {"Lu": 3.63, "Pm": 3.63}, "method": "Learned potentials made this structure. NEP89 quenched the two films, and PET-MAD relaxed them, and then, with every mass set to 25 u, melted the middle of the stack at 5000 K, held it at 3200 K for 4.5 ps, cooled it to 1400 K in 9 ps and then to 100 K, and relaxed it. r²SCAN in our DFT code at 500 eV (PAW, Γ point, dipole correction) then relaxed it for up to 12 steps, towards 0.12 eV/Å. Atoms tagged 0 stayed where the potentials put them, and those tagged 2 moved as one body. The undoped stacks' and crystalline oxides' values were calculated beforehand in our DFT code, with the same PAW files. A threshold shift is the vacuum step of a blank, which is the same stack with a layer of HfO₂, less this stack's. The learned potential is poor for open 4f shells, so it melted La in place of Pm, and only the DFT relaxation tells the two apart. There Pm is trivalent, with its 4f electrons held in the core, so their levels are left out of the gap.", "check_against_measurements": "This method missed its check: for six elements, differences between mean shifts were 0.32 V off, where 0.25 was allowed and predicting no change gives 0.44. That supports a large change's direction, and not its size. The other quantities are unchecked. No measured shift was compared for Lu. No measured shift was compared for Pm.", "limits": "There is no silicon channel, gate metal or fixed charge, and the layer was put at the interface by hand. The potentials have no explicit long-range electrostatics. PET-MAD's energies favour large dipoles more than r²SCAN's do, so it probably exaggerates differences between layers. The slab's free faces can set its gap. The melt's height is fixed by an assumed volume for each oxide, which the added thickness mostly repeats.", "note": "This is one small glass. Its step scatters from glass to glass by 0.6 to 1.2 V, depending on the layer, so only the mean of many is a prediction. A state's shares are as our DFT code divides it among the atoms, and another division would give other shares.", "caution": "Some of these results are doubtful; see the notes after them.", "zero_of_the_shifts": "The blank only adds HfO₂ to HfO₂, which should shift nothing, yet its vacuum step lies 0.26 ± 0.05 V from that of the stack with no layer, for an unknown cause. So the zero of these shifts is unsure by about that much, and those from the blank were mostly more negative than the measured ones.", "threshold_shift_of_all_cells_V": {"mean": -0.48, "standard_error": 0.073, "cells": 127, "mean_from_the_stack_with_no_layer": -0.215}, "r2SCAN": {"vacuum_step_hafnia_less_silica_eV": -0.658, "slab_gap_eV": 3.945, "highest_filled_state_shares": {"O": 0.94, "Si": 0.04, "Hf": 0.0, "Pm": 0.01, "Lu": 0.01}, "lowest_empty_state_shares": {"O": 0.53, "Si": 0.18, "Hf": 0.01, "Pm": 0.08, "Lu": 0.19}, "threshold_shift_V": -0.96, "largest_force_left_eV_per_angstrom": 0.768, "dopants": {"Lu": {"effective_coordination_number": 5.71, "oxygen_bond_angstrom": 2.234, "share_of_its_oxygens_on_Si": 0.57, "share_of_its_oxygens_on_Hf": 0.48}, "Pm": {"effective_coordination_number": 6.26, "oxygen_bond_angstrom": 2.414, "share_of_its_oxygens_on_Si": 0.67, "share_of_its_oxygens_on_Hf": 0.43}}, "Si_O_Si_bridges": 40, "oxygens_on_one_Si": 18, "O_O_bonds": 0}, "structure_from_the_learned_potentials": {"cell_angstrom": [10.5, 10.5, 29.0], "elements": "O O O O O O Si Si O Si Si O Si Si O O O Si O O O O O Si O Si O O O O O O Si O O Si Si Si O Si O O O O Si O O O Si O O Si Si Si O Si O O O Si O Si O O O Si O O O Si O O O Hf O Hf O O Hf O O O O O Hf Hf O O O O O O Hf O Hf O O O O Hf O O O O O O Hf Hf Hf Hf O O Hf O O O Hf Hf O O O Hf O O O Hf Hf Hf O Hf O O O Hf Hf O O Hf O O O O O Hf O Pm Lu O O Pm O O Lu O O Pm O O O Lu Lu O O Pm", "tags": "01001011010111000000111110000110010111011001010100001110001000111111111121122112221212221211211211112221111212112222212221212222212112111211211111111111111111111111", "positions_angstrom": [[6.141, 8.973, 7.332], [0.181, 4.945, 11.772], [9.391, 1.949, 9.092], [10.166, 5.298, 6.286], [1.186, 8.194, 10.081], [6.963, 2.756, 8.444], [8.36, 3.231, 9.233], [6.382, 7.764, 15.466], [1.742, 6.793, 5.514], [4.566, 8.709, 10.454], [8.683, 5.002, 6.892], [9.476, 3.125, 13.172], [9.218, 4.316, 12.057], [4.478, 1.096, 16.904], [5.403, 3.307, 6.486], [3.148, 7.397, 7.69], [1.824, 9.548, 8.015], [3.17, 6.574, 6.286], [3.683, 3.306, 8.464], [4.172, 9.455, 9.081], [4.63, 7.119, 10.211], [0.845, 2.051, 17.984], [8.584, 0.098, 11.184], [3.659, 3.553, 10.063], [3.322, 8.953, 11.52], [0.199, 6.823, 6.036], [8.494, 9.266, 6.608], [4.538, 7.1, 5.557], [6.724, 8.22, 5.036], [3.688, 2.105, 10.809], [1.392, 2.67, 12.04], [7.877, 6.436, 6.67], [0.592, 8.653, 8.602], [2.314, 4.374, 10.405], [10.077, 9.801, 9.085], [9.002, 0.381, 9.57], [1.713, 9.229, 11.253], [7.271, 9.618, 11.93], [7.638, 0.006, 8.846], [7.128, 6.526, 12.147], [1.59, 0.375, 10.882], [3.407, 5.007, 6.537], [8.854, 4.558, 8.465], [2.688, 4.926, 13.001], [5.357, 8.448, 5.975], [7.806, 8.068, 12.09], [4.016, 9.436, 6.317], [2.848, 0.848, 13.108], [8.147, 7.855, 5.826], [7.968, 3.675, 6.206], [6.979, 1.038, 6.498], [7.304, 10.127, 7.319], [2.506, 1.498, 11.711], [5.48, 5.767, 9.946], [8.348, 5.524, 12.706], [4.506, 4.257, 7.453], [0.11, 7.644, 7.438], [5.345, 5.358, 8.366], [6.747, 10.392, 13.218], [3.329, 9.028, 7.765], [9.567, 7.525, 5.058], [6.842, 2.643, 6.834], [8.421, 3.588, 10.825], [3.423, 10.319, 16.3], [5.922, 9.409, 10.99], [10.08, 3.149, 14.782], [4.903, 4.416, 10.639], [9.22, 10.338, 14.049], [6.949, 6.088, 10.545], [1.699, 4.344, 11.921], [0.785, 9.243, 12.562], [6.108, 6.253, 16.01], [10.202, 3.35, 23.962], [1.505, 6.059, 16.342], [1.481, 4.83, 18.221], [10.2, 10.04, 22.436], [4.951, 8.922, 22.149], [6.742, 5.051, 20.345], [4.934, 6.419, 19.85], [4.95, 6.2, 21.95], [4.951, 3.67, 22.14], [6.698, 3.351, 23.959], [3.096, 2.325, 19.606], [8.45, 8.925, 22.144], [4.852, 1.271, 19.902], [6.7, 4.789, 22.43], [10.203, 6.156, 23.902], [10.198, 0.907, 23.913], [6.615, 2.344, 20.263], [1.449, 8.92, 22.145], [10.205, 5.093, 20.278], [3.233, 5.062, 20.212], [1.45, 7.448, 23.533], [10.134, 6.835, 16.352], [3.397, 3.863, 17.989], [8.451, 3.675, 22.148], [0.276, 4.512, 15.268], [8.365, 7.844, 18.25], [4.932, 7.884, 18.343], [6.682, 8.96, 18.587], [4.958, 0.949, 21.952], [8.45, 6.202, 21.947], [3.197, 8.596, 23.964], [4.851, 0.037, 18.241], [3.258, 10.31, 20.29], [6.722, 7.522, 20.075], [6.712, 3.73, 18.813], [1.45, 2.201, 23.538], [8.521, 6.462, 19.805], [4.95, 7.449, 23.536], [10.366, 7.537, 19.709], [2.142, 7.141, 14.861], [10.202, 4.787, 22.43], [3.201, 6.153, 23.906], [1.455, 6.197, 21.948], [10.199, 8.597, 23.96], [3.2, 10.034, 22.435], [10.042, 9.087, 18.353], [6.7, 6.157, 23.904], [6.701, 8.598, 23.962], [8.451, 0.955, 21.952], [1.354, 1.16, 19.788], [1.452, 3.668, 22.144], [1.949, 7.423, 17.917], [3.202, 3.348, 23.961], [3.201, 4.786, 22.431], [8.45, 7.452, 23.532], [4.952, 2.203, 23.534], [3.203, 0.906, 23.905], [8.408, 1.16, 19.862], [1.446, 0.948, 21.955], [6.599, 9.052, 16.477], [8.313, 5.07, 18.274], [6.701, 10.04, 22.437], [1.541, 6.295, 19.772], [10.096, 10.252, 20.157], [5.223, 2.438, 18.064], [8.451, 2.202, 23.539], [7.874, 7.615, 14.786], [3.159, 7.609, 20.146], [6.705, 0.908, 23.913], [1.497, 10.093, 18.41], [6.643, 10.289, 20.227], [3.221, 8.942, 18.63], [10.152, 2.277, 20.22], [10.163, 8.272, 14.482], [10.107, 3.656, 18.627], [10.326, 9.752, 16.428], [3.277, 4.98, 16.243], [4.563, 10.211, 14.102], [3.24, 2.208, 16.744], [8.345, 10.362, 18.229], [10.391, 0.84, 12.776], [5.63, 1.138, 15.759], [5.073, 4.97, 18.386], [8.3, 5.514, 15.888], [8.264, 2.49, 18.315], [5.024, 8.062, 14.608], [0.481, 1.801, 14.744], [1.465, 0.789, 16.438], [4.029, 6.048, 14.361], [8.708, 2.993, 15.626], [5.798, 6.219, 12.94], [7.993, 0.615, 15.834]]}, "structure_after_r2SCAN": {"cell_angstrom": [10.5, 10.5, 29.0], "elements": "O O O O O O Si Si O Si Si O Si Si O O O Si O O O O O Si O Si O O O O O O Si O O Si Si Si O Si O O O O Si O O O Si O O Si Si Si O Si O O O Si O Si O O O Si O O O Si O O O Hf O Hf O O Hf O O O O O Hf Hf O O O O O O Hf O Hf O O O O Hf O O O O O O Hf Hf Hf Hf O O Hf O O O Hf Hf O O O Hf O O O Hf Hf Hf O Hf O O O Hf Hf O O Hf O O O O O Hf O Pm Lu O O Pm O O Lu O O Pm O O O Lu Lu O O Pm", "tags": "01001011010111000000111110000110010111011001010100001110001000111111111121122112221212221211211211112221111212112222212221212222212112111211211111111111111111111111", "positions_angstrom": [[6.141, 8.973, 7.332], [-0.059, 4.804, 11.724], [9.391, 1.949, 9.092], [10.166, 5.298, 6.286], [1.192, 8.088, 10.033], [6.963, 2.756, 8.444], [8.343, 3.216, 9.207], [5.833, 7.365, 15.13], [1.742, 6.793, 5.514], [4.641, 8.717, 10.456], [8.683, 5.002, 6.892], [9.156, 2.887, 13.03], [8.984, 4.169, 12.036], [3.875, 0.537, 16.611], [5.403, 3.307, 6.486], [3.148, 7.397, 7.69], [1.824, 9.548, 8.015], [3.17, 6.574, 6.286], [3.683, 3.306, 8.464], [4.172, 9.455, 9.081], [4.611, 7.132, 10.173], [0.213, 1.332, 17.695], [8.56, 0.11, 11.161], [3.514, 3.532, 10.048], [3.348, 8.94, 11.534], [0.199, 6.823, 6.036], [8.494, 9.266, 6.608], [4.538, 7.1, 5.557], [6.724, 8.22, 5.036], [3.481, 2.066, 10.786], [1.031, 2.468, 11.756], [7.877, 6.436, 6.67], [0.592, 8.653, 8.602], [2.094, 4.275, 10.283], [10.077, 9.801, 9.085], [8.992, 0.381, 9.572], [1.708, 9.055, 11.254], [7.354, 9.546, 12.204], [7.638, 0.006, 8.846], [6.992, 6.414, 12.151], [1.485, 0.162, 10.832], [3.407, 5.007, 6.537], [8.854, 4.558, 8.465], [2.433, 4.501, 12.889], [5.357, 8.448, 5.975], [7.775, 7.912, 12.151], [4.016, 9.436, 6.317], [2.483, 0.827, 13.076], [8.147, 7.855, 5.826], [7.968, 3.675, 6.206], [6.979, 1.038, 6.498], [7.304, 10.127, 7.319], [2.276, 1.394, 11.607], [5.408, 5.743, 9.958], [8.196, 5.393, 12.764], [4.506, 4.257, 7.453], [0.11, 7.644, 7.438], [5.345, 5.358, 8.366], [6.337, 10.209, 13.344], [3.329, 9.028, 7.765], [9.567, 7.525, 5.058], [6.842, 2.643, 6.834], [8.192, 3.549, 10.773], [2.903, 9.864, 15.768], [6.007, 9.331, 11.049], [9.363, 2.7, 14.67], [4.709, 4.438, 10.638], [8.677, 9.766, 13.41], [6.894, 6.012, 10.536], [1.412, 4.114, 11.756], [0.753, 8.952, 12.56], [5.533, 5.843, 15.657], [9.564, 2.585, 23.631], [0.905, 5.469, 16.096], [0.822, 4.164, 17.922], [9.562, 9.276, 22.106], [4.312, 8.157, 21.818], [6.134, 4.317, 20.019], [4.346, 5.725, 19.535], [4.312, 5.435, 21.619], [4.313, 2.906, 21.809], [6.06, 2.586, 23.628], [2.436, 1.604, 19.352], [7.812, 8.161, 21.813], [4.192, 0.592, 19.6], [6.062, 4.024, 22.099], [9.565, 5.392, 23.571], [9.56, 0.142, 23.582], [6.008, 1.607, 19.944], [0.811, 8.156, 21.814], [9.572, 4.366, 19.971], [2.627, 4.322, 19.818], [0.811, 6.683, 23.203], [9.628, 6.568, 16.166], [2.791, 3.27, 17.78], [7.813, 2.91, 21.817], [-0.504, 4.043, 15.318], [7.668, 7.025, 17.799], [4.31, 7.233, 18.058], [6.088, 8.258, 18.24], [4.32, 0.184, 21.622], [7.812, 5.438, 21.616], [2.559, 7.832, 23.633], [4.085, -0.589, 17.914], [2.585, 9.58, 19.99], [6.13, 6.81, 19.751], [6.116, 2.979, 18.498], [0.812, 1.436, 23.207], [7.892, 5.73, 19.492], [4.312, 6.685, 23.206], [9.699, 6.793, 19.27], [1.512, 6.567, 14.604], [9.564, 4.022, 22.1], [2.563, 5.389, 23.575], [0.817, 5.433, 21.617], [9.56, 7.833, 23.63], [2.562, 9.27, 22.105], [9.442, 8.268, 17.769], [6.062, 5.392, 23.574], [6.063, 7.834, 23.631], [7.813, 0.19, 21.622], [0.684, 0.389, 19.463], [0.814, 2.903, 21.813], [1.348, 6.736, 17.681], [2.564, 2.583, 23.63], [2.563, 4.021, 22.1], [7.811, 6.688, 23.201], [4.314, 1.438, 23.204], [2.565, 0.141, 23.574], [7.818, 0.37, 19.515], [0.808, 0.183, 21.624], [5.974, 8.608, 16.195], [7.715, 4.342, 17.95], [6.062, 9.276, 22.106], [0.887, 5.586, 19.476], [9.504, 9.483, 19.794], [4.562, 1.797, 17.829], [7.813, 1.438, 23.208], [7.406, 7.265, 14.637], [2.546, 6.87, 19.89], [6.067, 0.143, 23.582], [0.887, 9.36, 17.975], [6.025, 9.552, 19.858], [2.595, 8.232, 18.406], [9.506, 1.537, 19.914], [9.69, 7.74, 14.096], [9.478, 2.925, 18.307], [9.684, 9.243, 15.899], [2.7, 4.49, 16.054], [4.119, 9.892, 13.842], [2.608, 1.639, 16.525], [7.804, 9.578, 17.847], [10.258, 0.491, 12.68], [5.125, 0.661, 15.577], [4.528, 4.318, 18.06], [7.754, 5.241, 15.84], [7.64, 1.706, 17.966], [4.462, 7.728, 14.31], [-0.231, 1.341, 14.663], [0.925, 0.172, 16.122], [3.577, 5.666, 14.285], [7.927, 2.461, 15.34], [5.614, 6.055, 12.814], [7.447, 0.038, 15.489]]}, "notes_on_the_results": {"known_limit": "Where our DFT code holds a lanthanide's 4f shell in the core, it uses pslibrary's PAW files with an added f projector. That projector was set by agreement with VASP, so a repeat in VASP isn't wholly independent. "}, "run_times": ["melt and quench of 2 cells with the learned potential PET-MAD, 64 runs (164 atoms): 2,799 to 5,466 s each on 4 vCPUs (AMD EPYC, Intel Xeon).", "r²SCAN relaxation in our DFT code, 128 runs (164 atoms): 192 to 1,588 s each on 16 vCPUs (AMD EPYC, Intel Xeon).", "HSE06 single point in our DFT code, 4 runs (164 atoms): 889 to 1,066 s each on 16 vCPUs (Intel Xeon)."]}